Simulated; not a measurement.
{"formula": "PTeO5", "space_group": "Pnma", "property": "Bader charges", "method": {"name": "r²SCAN, with Bader's analysis of the density", "program": "our DFT code", "known_error": "In our tests on over 100 crystals, our DFT code's and VASP's mean charges of an element differed by 0.01 e in the median, and by about 0.3 e at most, in perchlorates, where our DFT code's match a calculation with all the electrons."}, "notes": ["Sites are numbered by element in the order of the structure's list, and are given only where an element's atoms differ by 0.05 e or more.", "A Bader charge is not an oxidation state: in a salt it's usually smaller, and in an alloy it also counts how the atoms share the space.", "Our own script averages the atoms' charges, and gives any maximum of the density on a bond between two like atoms of a non-metal or metalloid to those atoms.", "Electrons between the atoms, as in an electride, count as an atom's unless the density has a maximum there.", "The values leave out spin–orbit coupling."], "caution": "The crystal's structure or ground state is in some doubt; see the notes after the results.", "values": {"mean_charges_e": {"P": 3.88, "Te": 3.05, "O": -1.39}, "charges_of_unlike_sites_e": {"O1": -1.13, "O2": -1.45, "O3": -1.47, "O4": -1.44}, "mean_basin_volumes_Å3": {"P": 2.8, "Te": 10.8, "O": 15.5}}, "structure": {"cell": {"a": 7.498, "b": 6.55, "c": 7.416}, "sites": [["P", "4c", 0.1276, 0.25, 0.1327], ["Te", "4c", 0.371, 0.25, 0.749], ["O", "4c", 0.1204, 0.25, 0.6756], ["O", "4c", 0.2964, 0.25, 0.0136], ["O", "4c", 0.4543, 0.25, 0.479], ["O", "8d", 0.1305, 0.0645, 0.259]], "relaxed_in": "r²SCAN", "starting_structure": "a calculated one from the Materials Project"}, "ground_state": {"method": "r²SCAN", "program": "our DFT code", "energy_above_hull_meV_per_atom": 67, "magnetic_order": "none"}, "notes_on_the_results": {"notes": ["The remaining notes are on the crystal's structure and ground state.", "The ground state's Fermi level lies about 2.2 eV below a gap of about 1.6 eV, with 4 holes between them for every 28 atoms.", "By the formula's charges, its Te has a partly filled s shell, so in the real crystal those ions may split into two valences and open a gap. In our tests BaBiO₃, SrBiO₃ and BiO₂ were metals with one Bi site, but had gaps in lower forms with two."]}, "run_times": {"this_property": ["Our DFT code, r²SCAN single point with Bader charges (28 atoms, 250 k-points): 27 s on 16 vCPUs (AMD EPYC)."]}}